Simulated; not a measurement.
{"material": "amorphous Nb₀.₆Zr₀.₄O₁.₆₇N₀.₄₂ on 4H-SiC", "family": "amorphous insulators on GaN and silicon carbide", "design": {"channel": "4H-SiC", "host": "Nb", "guest": "Zr", "share": 0.4, "nitrogen": 0.2}, "what": "one periodic stack of amorphous Nb₀.₆Zr₀.₄O₁.₆₇N₀.₄₂ and 4H-SiC(0001), with two interfaces", "formula": "Nb18Zr12C120H24N14O60Si120", "method": "Quenched from the melt with the learned potential PET-MAD, and partly relaxed in r²SCAN with the channel's inner planes held. The barriers use this stack's line-up, HSE06 edges for the channel, and dielectric-dependent PBE0 edges for the vibrating glass. The channel is two mirrored halves, whose backs are capped with hydrogen and face each other across a gap.", "check_against_measurements": {"summary": "Barriers for holes were compared with 18 photoemission values from three groups, mostly of simple oxides on GaN. A change of insulator within one group's values was 0.63 eV off, against 1.03 eV for predicting no change, but among the metal oxides alone it was hardly better than predicting no change. Barriers for electrons failed the same check (1.6 eV off, no better than no change), and oxynitrides, the interface's own dipole and the other properties are unchecked.", "properties": {"barrier for holes": {"bar": "missed, with an error in a change of 0.63 eV, where 0.5 was allowed and predicting no change gives 1.03", "least_change_taken_as_resolved": "0.65 eV"}}, "failed": {"barrier for electrons": "an error in a change of 1.63 eV, against a bar of 0.50 and 1.60 for predicting no change"}}, "known_limit": "Against 12 measured cases on GaN and SiC, ten of this method's conduction edges were within about 0.8 eV, as often high as low. MgO's was about 3 eV too low, and that of an oxide of Al and Ti 1.5 eV too high. So a change in the barrier for electrons between insulators was no better than predicting none.", "caveats": ["By our own rule, a cell is partly crystallised if its cations' strongest Bragg peak is over half a perfect crystal's. Glassy ones have 0.15 to 0.4 of it, and some lie between.", "The hybrid's gaps of these glasses can miss those of real films by about 2 eV either way. Silica's is 9.9 eV against a measured 8.9 (Afanas'ev and Stesmans, 2000), and MgO's barriers on GaN are 2.3 eV for holes and 0.1 for electrons, against a measured 1.2 and 2.8 (Supardan and colleagues, 2019)."], "quench_ps": 13.8, "partly_crystallised": false, "strongest_bragg_peak_of_the_cations": 0.268, "barriers_ev": {"electrons": -0.805, "holes": 1.492}, "r2scan_gap_at_one_k_point_ev": 1.697, "largest_force_left_ev_angstrom": 0.089, "structure_from_learned_potential": {"lattice_angstrom": [[9.228, 5.328, 0.0], [-9.228, 5.328, 0.0], [0.0, 0.0, 43.25]], "sites_fractional": [["Si", 0.9964, 0.4965, 0.6332], ["Si", 0.1648, 0.8301, 0.6342], ["Si", 0.0011, 0.9968, 0.6322], ["Si", 0.1681, 0.3357, 0.6349], ["Si", 0.3423, 0.6692, 0.6356], ["Si", 0.3311, 0.1613, 0.6325], ["Si", 0.5005, 0.4993, 0.6319], ["Si", 0.6696, 0.8347, 0.6317], ["Si", 0.498, 0.9974, 0.6331], ["Si", 0.6611, 0.3297, 0.6338], ["Si", 0.8333, 0.6642, 0.6357], ["Si", 0.8357, 0.1653, 0.6347], ["C", 0.1695, 0.6646, 0.6209], ["C", 0.3315, 0.9947, 0.6184], ["C", 0.1662, 0.1667, 0.6194], ["C", 0.3344, 0.5012, 0.6191], ["C", 0.502, 0.8341, 0.6185], ["C", 0.4974, 0.3305, 0.6181], ["C", 0.6691, 0.6669, 0.6191], ["C", 0.8359, 0.0008, 0.6184], ["C", 0.667, 0.1649, 0.6202], ["C", 0.8298, 0.4973, 0.6194], ["C", 0.9992, 0.8295, 0.619], ["C", 0.9995, 0.3315, 0.6191], ["Si", 0.1676, 0.6664, 0.5763], ["Si", 0.3327, 0.9986, 0.5752], ["Si", 0.1665, 0.167, 0.5756], ["Si", 0.3331, 0.5004, 0.5756], ["Si", 0.4998, 0.8332, 0.5752], ["Si", 0.4995, 0.3329, 0.5751], ["Si", 0.6676, 0.6668, 0.5754], ["Si", 0.8339, 0.0006, 0.5751], ["Si", 0.6671, 0.1666, 0.5759], ["Si", 0.8324, 0.4997, 0.5758], ["Si", 0.9996, 0.8322, 0.5755], ["Si", 0.9997, 0.3327, 0.5757], ["C", 0.1667, 0.5, 0.561], ["C", 0.3333, 0.8333, 0.561], ["C", 0.1667, 1.0, 0.561], ["C", 0.3333, 0.3333, 0.561], ["C", 0.5, 0.6667, 0.561], ["C", 0.5, 0.1667, 0.561], ["C", 0.6667, 0.5, 0.561], ["C", 0.8333, 0.8333, 0.561], ["C", 0.6667, 1.0, 0.561], ["C", 0.8333, 0.3333, 0.561], ["C", 0.0, 0.6667, 0.561], ["C", 0.0, 0.1667, 0.561], ["Si", 0.1667, 0.5, 0.5172], ["Si", 0.3333, 0.8333, 0.5172], ["Si", 0.1667, 1.0, 0.5172], ["Si", 0.3333, 0.3333, 0.5172], ["Si", 0.5, 0.6667, 0.5172], ["Si", 0.5, 0.1667, 0.5172], ["Si", 0.6667, 0.5, 0.5172], ["Si", 0.8333, 0.8333, 0.5172], ["Si", 0.6667, 1.0, 0.5172], ["Si", 0.8333, 0.3333, 0.5172], ["Si", 0.0, 0.6667, 0.5172], ["Si", 0.0, 0.1667, 0.5172], ["C", 0.1667, 0.6667, 0.5026], ["C", 0.3333, 0.0, 0.5026], ["C", 0.1667, 0.1667, 0.5026], ["C", 0.3333, 0.5, 0.5026], ["C", 0.5, 0.8333, 0.5026], ["C", 0.5, 0.3333, 0.5026], ["C", 0.6667, 0.6667, 0.5026], ["C", 0.8333, 0.0, 0.5026], ["C", 0.6667, 0.1667, 0.5026], ["C", 0.8333, 0.5, 0.5026], ["C", 0.0, 0.8333, 0.5026], ["C", 0.0, 0.3333, 0.5026], ["Si", 0.1667, 0.6667, 0.459], ["Si", 0.3333, 0.0, 0.459], ["Si", 0.1667, 0.1667, 0.459], ["Si", 0.3333, 0.5, 0.459], ["Si", 0.5, 0.8333, 0.459], ["Si", 0.5, 0.3333, 0.459], ["Si", 0.6667, 0.6667, 0.459], ["Si", 0.8333, 0.0, 0.459], ["Si", 0.6667, 0.1667, 0.459], ["Si", 0.8333, 0.5, 0.459], ["Si", 0.0, 0.8333, 0.459], ["Si", 0.0, 0.3333, 0.459], ["C", 1.0, 0.5, 0.4445], ["C", 0.1667, 0.8333, 0.4445], ["C", 0.0, 0.0, 0.4445], ["C", 0.1667, 0.3333, 0.4445], ["C", 0.3333, 0.6667, 0.4445], ["C", 0.3333, 0.1667, 0.4445], ["C", 0.5, 0.5, 0.4445], ["C", 0.6667, 0.8333, 0.4445], ["C", 0.5, 1.0, 0.4445], ["C", 0.6667, 0.3333, 0.4445], ["C", 0.8333, 0.6667, 0.4445], ["C", 0.8333, 0.1667, 0.4445], ["Si", 1.0, 0.5, 0.4008], ["Si", 0.1667, 0.8333, 0.4008], ["Si", 0.0, 0.0, 0.4008], ["Si", 0.1667, 0.3333, 0.4008], ["Si", 0.3333, 0.6667, 0.4008], ["Si", 0.3333, 0.1667, 0.4008], ["Si", 0.5, 0.5, 0.4008], ["Si", 0.6667, 0.8333, 0.4008], ["Si", 0.5, 1.0, 0.4008], ["Si", 0.6667, 0.3333, 0.4008], ["Si", 0.8333, 0.6667, 0.4008], ["Si", 0.8333, 0.1667, 0.4008], ["C", 0.1667, 0.6667, 0.3862], ["C", 0.3333, 0.0, 0.3862], ["C", 0.1667, 0.1667, 0.3862], ["C", 0.3333, 0.5, 0.3862], ["C", 0.5, 0.8333, 0.3862], ["C", 0.5, 0.3333, 0.3862], ["C", 0.6667, 0.6667, 0.3862], ["C", 0.8333, 0.0, 0.3862], ["C", 0.6667, 0.1667, 0.3862], ["C", 0.8333, 0.5, 0.3862], ["C", 0.0, 0.8333, 0.3862], ["C", 0.0, 0.3333, 0.3862], ["H", 0.1667, 0.6667, 0.3614], ["H", 0.3333, 0.0, 0.3614], ["H", 0.1667, 0.1667, 0.3614], ["H", 0.3333, 0.5, 0.3614], ["H", 0.5, 0.8333, 0.3614], ["H", 0.5, 0.3333, 0.3614], ["H", 0.6667, 0.6667, 0.3614], ["H", 0.8333, 0.0, 0.3614], ["H", 0.6667, 0.1667, 0.3614], ["H", 0.8333, 0.5, 0.3614], ["H", 0.0, 0.8333, 0.3614], ["H", 0.0, 0.3333, 0.3614], ["Si", 0.9995, 0.5063, 0.9989], ["Si", 0.1675, 0.8401, 0.0005], ["Si", 0.001, 0.0081, 0.999], ["Si", 0.1678, 0.3385, 0.0007], ["Si", 0.3308, 0.6695, 0.0001], ["Si", 0.3319, 0.1721, 0.002], ["Si", 0.5001, 0.5082, 0.0016], ["Si", 0.6667, 0.8381, 0.0003], ["Si", 0.5021, 0.0087, 0.0007], ["Si", 0.6702, 0.3387, 0.9996], ["Si", 0.8312, 0.6724, 0.9969], ["Si", 0.8336, 0.1722, 0.001], ["C", 0.1654, 0.6714, 0.0144], ["C", 0.3334, 0.0054, 0.0157], ["C", 0.1652, 0.1713, 0.0151], ["C", 0.3324, 0.5039, 0.0155], ["C", 0.4996, 0.8377, 0.0137], ["C", 0.5018, 0.339, 0.0137], ["C", 0.6679, 0.6729, 0.0147], ["C", 0.8336, 0.0039, 0.0143], ["C", 0.6685, 0.1726, 0.0155], ["C", 0.8339, 0.5068, 0.0138], ["C", 0.9989, 0.8393, 0.0133], ["C", 0.0014, 0.3397, 0.0144], ["Si", 0.166, 0.6672, 0.058], ["Si", 0.3331, 0.0006, 0.0587], ["Si", 0.1659, 0.1669, 0.0585], ["Si", 0.3329, 0.5006, 0.0586], ["Si", 0.5, 0.8339, 0.0579], ["Si", 0.5009, 0.3344, 0.058], ["Si", 0.6676, 0.668, 0.0581], ["Si", 0.8334, 0.0002, 0.0581], ["Si", 0.6672, 0.1679, 0.0585], ["Si", 0.8338, 0.5015, 0.0576], ["Si", 0.9994, 0.8342, 0.0575], ["Si", 0.0002, 0.3349, 0.0581], ["C", 0.1667, 0.5, 0.0726], ["C", 0.3333, 0.8333, 0.0726], ["C", 0.1667, 1.0, 0.0726], ["C", 0.3333, 0.3333, 0.0726], ["C", 0.5, 0.6667, 0.0726], ["C", 0.5, 0.1667, 0.0726], ["C", 0.6667, 0.5, 0.0726], ["C", 0.8333, 0.8333, 0.0726], ["C", 0.6667, 1.0, 0.0726], ["C", 0.8333, 0.3333, 0.0726], ["C", 0.0, 0.6667, 0.0726], ["C", 0.0, 0.1667, 0.0726], ["Si", 0.1667, 0.5, 0.1164], ["Si", 0.3333, 0.8333, 0.1164], ["Si", 0.1667, 1.0, 0.1164], ["Si", 0.3333, 0.3333, 0.1164], ["Si", 0.5, 0.6667, 0.1164], ["Si", 0.5, 0.1667, 0.1164], ["Si", 0.6667, 0.5, 0.1164], ["Si", 0.8333, 0.8333, 0.1164], ["Si", 0.6667, 1.0, 0.1164], ["Si", 0.8333, 0.3333, 0.1164], ["Si", 0.0, 0.6667, 0.1164], ["Si", 0.0, 0.1667, 0.1164], ["C", 0.1667, 0.6667, 0.131], ["C", 0.3333, 0.0, 0.131], ["C", 0.1667, 0.1667, 0.131], ["C", 0.3333, 0.5, 0.131], ["C", 0.5, 0.8333, 0.131], ["C", 0.5, 0.3333, 0.131], ["C", 0.6667, 0.6667, 0.131], ["C", 0.8333, 0.0, 0.131], ["C", 0.6667, 0.1667, 0.131], ["C", 0.8333, 0.5, 0.131], ["C", 0.0, 0.8333, 0.131], ["C", 0.0, 0.3333, 0.131], ["Si", 0.1667, 0.6667, 0.1747], ["Si", 0.3333, 0.0, 0.1747], ["Si", 0.1667, 0.1667, 0.1747], ["Si", 0.3333, 0.5, 0.1747], ["Si", 0.5, 0.8333, 0.1747], ["Si", 0.5, 0.3333, 0.1747], ["Si", 0.6667, 0.6667, 0.1747], ["Si", 0.8333, 0.0, 0.1747], ["Si", 0.6667, 0.1667, 0.1747], ["Si", 0.8333, 0.5, 0.1747], ["Si", 0.0, 0.8333, 0.1747], ["Si", 0.0, 0.3333, 0.1747], ["C", 1.0, 0.5, 0.1891], ["C", 0.1667, 0.8333, 0.1891], ["C", 0.0, 0.0, 0.1891], ["C", 0.1667, 0.3333, 0.1891], ["C", 0.3333, 0.6667, 0.1891], ["C", 0.3333, 0.1667, 0.1891], ["C", 0.5, 0.5, 0.1891], ["C", 0.6667, 0.8333, 0.1891], ["C", 0.5, 1.0, 0.1891], ["C", 0.6667, 0.3333, 0.1891], ["C", 0.8333, 0.6667, 0.1891], ["C", 0.8333, 0.1667, 0.1891], ["Si", 1.0, 0.5, 0.2329], ["Si", 0.1667, 0.8333, 0.2329], ["Si", 0.0, 0.0, 0.2329], ["Si", 0.1667, 0.3333, 0.2329], ["Si", 0.3333, 0.6667, 0.2329], ["Si", 0.3333, 0.1667, 0.2329], ["Si", 0.5, 0.5, 0.2329], ["Si", 0.6667, 0.8333, 0.2329], ["Si", 0.5, 1.0, 0.2329], ["Si", 0.6667, 0.3333, 0.2329], ["Si", 0.8333, 0.6667, 0.2329], ["Si", 0.8333, 0.1667, 0.2329], ["C", 0.1667, 0.6667, 0.2474], ["C", 0.3333, 0.0, 0.2474], ["C", 0.1667, 0.1667, 0.2474], ["C", 0.3333, 0.5, 0.2474], ["C", 0.5, 0.8333, 0.2474], ["C", 0.5, 0.3333, 0.2474], ["C", 0.6667, 0.6667, 0.2474], ["C", 0.8333, 0.0, 0.2474], ["C", 0.6667, 0.1667, 0.2474], ["C", 0.8333, 0.5, 0.2474], ["C", 0.0, 0.8333, 0.2474], ["C", 0.0, 0.3333, 0.2474], ["H", 0.1667, 0.6667, 0.2722], ["H", 0.3333, 0.0, 0.2722], ["H", 0.1667, 0.1667, 0.2722], ["H", 0.3333, 0.5, 0.2722], ["H", 0.5, 0.8333, 0.2722], ["H", 0.5, 0.3333, 0.2722], ["H", 0.6667, 0.6667, 0.2722], ["H", 0.8333, 0.0, 0.2722], ["H", 0.6667, 0.1667, 0.2722], ["H", 0.8333, 0.5, 0.2722], ["H", 0.0, 0.8333, 0.2722], ["H", 0.0, 0.3333, 0.2722], ["O", 0.2004, 0.4639, 0.733], ["O", 0.68, 0.8532, 0.6696], ["N", 0.4425, 0.6471, 0.9053], ["Zr", 0.0724, 0.2783, 0.869], ["Zr", 0.6508, 0.4831, 0.7017], ["Nb", 0.8757, 0.0202, 0.6975], ["O", 0.7323, 0.6955, 0.7854], ["O", 0.8188, 0.5783, 0.7329], ["O", 0.7479, 0.3715, 0.8974], ["O", 0.3124, 0.9634, 0.7306], ["O", 0.4116, 0.2773, 0.8106], ["O", 0.7225, 0.3747, 0.7918], ["O", 0.9975, 0.3581, 0.9087], ["O", 0.2959, 0.1265, 0.9093], ["N", 0.4293, 0.7581, 0.7339], ["O", 0.0082, 0.0888, 0.9012], ["Zr", 0.5589, 0.6953, 0.7647], ["Nb", 0.8372, 0.3271, 0.9371], ["O", 0.5897, 0.7733, 0.8425], ["O", 0.317, 0.6534, 0.9629], ["O", 0.3173, 0.7391, 0.8523], ["Nb", 0.3994, 0.8978, 0.7586], ["N", 0.8297, 0.6793, 0.9574], ["Nb", 0.2791, 0.3538, 0.809], ["O", 0.0506, 0.8243, 0.8918], ["Nb", 0.998, 0.2103, 0.7697], ["Zr", 0.3452, 0.4488, 0.7048], ["O", 0.6278, 0.3061, 0.7294], ["Nb", 0.0035, 0.7292, 0.7043], ["O", 0.6026, 0.5013, 0.9119], ["Zr", 0.1104, 0.5535, 0.7656], ["O", 0.3276, 0.136, 0.669], ["O", 0.2027, 0.2521, 0.773], ["N", 0.9961, 0.5041, 0.958], ["Nb", 0.689, 0.9706, 0.8218], ["O", 0.9609, 0.0102, 0.7792], ["Zr", 0.1987, 0.5126, 0.9293], ["O", 0.0968, 0.3894, 0.7946], ["O", 0.406, 0.307, 0.7146], ["Zr", 0.9024, 0.8584, 0.8659], ["O", 0.2703, 0.7432, 0.7828], ["O", 0.8088, 0.1319, 0.7915], ["Nb", 0.5991, 0.6605, 0.9308], ["O", 0.5563, 0.5838, 0.7272], ["O", 0.507, 0.5038, 0.6696], ["Nb", 0.7192, 0.2084, 0.8695], ["Nb", 0.4207, 0.6293, 0.8612], ["O", 0.9908, 0.9811, 0.6704], ["O", 0.1494, 0.6535, 0.9046], ["Nb", 0.1877, 0.1955, 0.9287], ["O", 0.3852, 0.9314, 0.9028], ["O", 0.69, 0.3388, 0.962], ["O", 0.4919, 0.9917, 0.6718], ["O", 0.7886, 0.6328, 0.8596], ["Nb", 0.2373, 0.8228, 0.8765], ["O", 0.9815, 0.4869, 0.6707], ["N", 0.2358, 0.3558, 0.9045], ["O", 0.007, 0.1591, 0.7254], ["O", 0.7598, 0.82, 0.9058], ["O", 0.506, 0.0808, 0.7843], ["O", 0.175, 0.3392, 0.9624], ["O", 0.9956, 0.8633, 0.8268], ["N", 0.8502, 0.1601, 0.6755], ["Zr", 0.0012, 0.7001, 0.9343], ["Nb", 0.046, 0.8936, 0.7842], ["O", 0.0031, 0.0327, 0.9603], ["O", 0.3828, 0.6911, 0.6732], ["O", 0.0779, 0.6185, 0.7233], ["O", 0.7166, 0.8988, 0.7244], ["Nb", 0.5393, 0.8655, 0.6999], ["O", 0.4115, 0.5461, 0.7925], ["O", 0.672, 0.8412, 0.9611], ["O", 0.2369, 0.4664, 0.8465], ["Nb", 0.6339, 0.4617, 0.8722], ["Nb", 0.7979, 0.5646, 0.7762], ["O", 0.1463, 0.8211, 0.6721], ["O", 0.5746, 0.8755, 0.7854], ["O", 0.2889, 0.9885, 0.8486], ["N", 0.4988, 0.0301, 0.9619], ["O", 0.5009, 0.5331, 0.9641], ["Zr", 0.707, 0.2241, 0.7599], ["O", 0.7374, 0.1115, 0.9044], ["O", 0.6351, 0.3184, 0.6714], ["N", 0.8339, 0.1745, 0.9614], ["Zr", 0.0185, 0.3691, 0.7012], ["O", 0.8931, 0.2893, 0.8506], ["N", 0.175, 0.3543, 0.6741], ["Zr", 0.8285, 0.0128, 0.9316], ["O", 0.5798, 0.0429, 0.7278], ["O", 0.3184, 0.1692, 0.964], ["Nb", 0.345, 0.0104, 0.9405], ["O", 0.4853, 0.4826, 0.8547], ["O", 0.0153, 0.8585, 0.7347], ["Nb", 0.4267, 0.1173, 0.8212], ["O", 0.147, 0.2013, 0.8367], ["N", 0.9199, 0.3292, 0.7472], ["O", 0.2399, 0.9988, 0.7905], ["N", 0.1735, 0.8511, 0.9602], ["O", 0.847, 0.0055, 0.8484], ["N", 0.8325, 0.6545, 0.6758], ["Zr", 0.4507, 0.1419, 0.7038], ["N", 0.9923, 0.6671, 0.7842], ["O", 0.5716, 0.2687, 0.8535], ["N", 0.589, 0.0519, 0.8406]]}, "structure_after_r2scan": {"lattice_angstrom": [[9.228, 5.328, 0.0], [-9.228, 5.328, 0.0], [0.0, 0.0, 43.25]], "sites_fractional": [["Si", 0.9964, 0.4953, 0.633], ["Si", 0.1639, 0.8279, 0.6338], ["Si", 0.0001, 0.9948, 0.632], ["Si", 0.1676, 0.3347, 0.6349], ["Si", 0.3414, 0.6681, 0.6349], ["Si", 0.3303, 0.1592, 0.6324], ["Si", 0.4994, 0.497, 0.6323], ["Si", 0.6686, 0.833, 0.6314], ["Si", 0.4976, 0.9957, 0.6328], ["Si", 0.6603, 0.3274, 0.6334], ["Si", 0.8324, 0.6615, 0.6355], ["Si", 0.8352, 0.1642, 0.6346], ["C", 0.1687, 0.6631, 0.6205], ["C", 0.3309, 0.9931, 0.6184], ["C", 0.1655, 0.1652, 0.6197], ["C", 0.3343, 0.4997, 0.6192], ["C", 0.5017, 0.8331, 0.6182], ["C", 0.4966, 0.329, 0.6183], ["C", 0.6679, 0.6647, 0.6194], ["C", 0.8353, 0.9993, 0.6183], ["C", 0.6665, 0.1633, 0.6201], ["C", 0.8295, 0.4953, 0.6193], ["C", 0.9985, 0.8278, 0.6191], ["C", 0.9993, 0.3307, 0.6192], ["Si", 0.1676, 0.6661, 0.5761], ["Si", 0.3326, 0.9982, 0.5752], ["Si", 0.1664, 0.1669, 0.5757], ["Si", 0.3331, 0.5, 0.5756], ["Si", 0.4998, 0.8331, 0.575], ["Si", 0.4992, 0.3326, 0.5751], ["Si", 0.6674, 0.6663, 0.5755], ["Si", 0.8338, 0.0005, 0.575], ["Si", 0.6671, 0.1662, 0.5758], ["Si", 0.8322, 0.4992, 0.5757], ["Si", 0.9994, 0.8317, 0.5755], ["Si", 0.9997, 0.3325, 0.5757], ["C", 0.1667, 0.5, 0.561], ["C", 0.3333, 0.8333, 0.561], ["C", 0.1667, 1.0, 0.561], ["C", 0.3333, 0.3333, 0.561], ["C", 0.5, 0.6667, 0.561], ["C", 0.5, 0.1667, 0.561], ["C", 0.6667, 0.5, 0.561], ["C", 0.8333, 0.8333, 0.561], ["C", 0.6667, 1.0, 0.561], ["C", 0.8333, 0.3333, 0.561], ["C", 0.0, 0.6667, 0.561], ["C", 0.0, 0.1667, 0.561], ["Si", 0.1667, 0.5, 0.5172], ["Si", 0.3333, 0.8333, 0.5172], ["Si", 0.1667, 1.0, 0.5172], ["Si", 0.3333, 0.3333, 0.5172], ["Si", 0.5, 0.6667, 0.5172], ["Si", 0.5, 0.1667, 0.5172], ["Si", 0.6667, 0.5, 0.5172], ["Si", 0.8333, 0.8333, 0.5172], ["Si", 0.6667, 1.0, 0.5172], ["Si", 0.8333, 0.3333, 0.5172], ["Si", 0.0, 0.6667, 0.5172], ["Si", 0.0, 0.1667, 0.5172], ["C", 0.1667, 0.6667, 0.5026], ["C", 0.3333, 0.0, 0.5026], ["C", 0.1667, 0.1667, 0.5026], ["C", 0.3333, 0.5, 0.5026], ["C", 0.5, 0.8333, 0.5026], ["C", 0.5, 0.3333, 0.5026], ["C", 0.6667, 0.6667, 0.5026], ["C", 0.8333, 0.0, 0.5026], ["C", 0.6667, 0.1667, 0.5026], ["C", 0.8333, 0.5, 0.5026], ["C", 0.0, 0.8333, 0.5026], ["C", 0.0, 0.3333, 0.5026], ["Si", 0.1667, 0.6667, 0.459], ["Si", 0.3333, 0.0, 0.459], ["Si", 0.1667, 0.1667, 0.459], ["Si", 0.3333, 0.5, 0.459], ["Si", 0.5, 0.8333, 0.459], ["Si", 0.5, 0.3333, 0.459], ["Si", 0.6667, 0.6667, 0.459], ["Si", 0.8333, 0.0, 0.459], ["Si", 0.6667, 0.1667, 0.459], ["Si", 0.8333, 0.5, 0.459], ["Si", 0.0, 0.8333, 0.459], ["Si", 0.0, 0.3333, 0.459], ["C", 1.0, 0.5, 0.4445], ["C", 0.1667, 0.8333, 0.4445], ["C", 0.0, 0.0, 0.4445], ["C", 0.1667, 0.3333, 0.4445], ["C", 0.3333, 0.6667, 0.4445], ["C", 0.3333, 0.1667, 0.4445], ["C", 0.5, 0.5, 0.4445], ["C", 0.6667, 0.8333, 0.4445], ["C", 0.5, 1.0, 0.4445], ["C", 0.6667, 0.3333, 0.4445], ["C", 0.8333, 0.6667, 0.4445], ["C", 0.8333, 0.1667, 0.4445], ["Si", 1.0, 0.5, 0.4008], ["Si", 0.1667, 0.8333, 0.4008], ["Si", 0.0, 0.0, 0.4008], ["Si", 0.1667, 0.3333, 0.4008], ["Si", 0.3333, 0.6667, 0.4008], ["Si", 0.3333, 0.1667, 0.4008], ["Si", 0.5, 0.5, 0.4008], ["Si", 0.6667, 0.8333, 0.4008], ["Si", 0.5, 1.0, 0.4008], ["Si", 0.6667, 0.3333, 0.4008], ["Si", 0.8333, 0.6667, 0.4008], ["Si", 0.8333, 0.1667, 0.4008], ["C", 0.1667, 0.6667, 0.3862], ["C", 0.3333, 0.0, 0.3862], ["C", 0.1667, 0.1667, 0.3862], ["C", 0.3333, 0.5, 0.3862], ["C", 0.5, 0.8333, 0.3862], ["C", 0.5, 0.3333, 0.3862], ["C", 0.6667, 0.6667, 0.3862], ["C", 0.8333, 0.0, 0.3862], ["C", 0.6667, 0.1667, 0.3862], ["C", 0.8333, 0.5, 0.3862], ["C", 0.0, 0.8333, 0.3862], ["C", 0.0, 0.3333, 0.3862], ["H", 0.1667, 0.6667, 0.3614], ["H", 0.3333, 0.0, 0.3614], ["H", 0.1667, 0.1667, 0.3614], ["H", 0.3333, 0.5, 0.3614], ["H", 0.5, 0.8333, 0.3614], ["H", 0.5, 0.3333, 0.3614], ["H", 0.6667, 0.6667, 0.3614], ["H", 0.8333, 0.0, 0.3614], ["H", 0.6667, 0.1667, 0.3614], ["H", 0.8333, 0.5, 0.3614], ["H", 0.0, 0.8333, 0.3614], ["H", 0.0, 0.3333, 0.3614], ["Si", 0.9991, 0.503, 0.9992], ["Si", 0.1672, 0.8371, 0.0006], ["Si", 0.0013, 0.0057, 0.9993], ["Si", 0.168, 0.3359, 0.0009], ["Si", 0.331, 0.667, 1.0], ["Si", 0.3323, 0.1698, 0.0021], ["Si", 0.5001, 0.5055, 0.0016], ["Si", 0.666, 0.8349, 0.0003], ["Si", 0.5018, 0.0061, 0.0006], ["Si", 0.6703, 0.3362, 0.9999], ["Si", 0.8314, 0.6694, 0.9974], ["Si", 0.8332, 0.1692, 0.0009], ["C", 0.1657, 0.669, 0.0143], ["C", 0.3332, 0.0031, 0.0156], ["C", 0.1658, 0.1693, 0.0152], ["C", 0.3326, 0.502, 0.0154], ["C", 0.4995, 0.8354, 0.0136], ["C", 0.502, 0.337, 0.0137], ["C", 0.6678, 0.6705, 0.0147], ["C", 0.8332, 0.0014, 0.0142], ["C", 0.6681, 0.1701, 0.0155], ["C", 0.8339, 0.5044, 0.0141], ["C", 0.9992, 0.8371, 0.0134], ["C", 0.0011, 0.3369, 0.0143], ["Si", 0.166, 0.6667, 0.058], ["Si", 0.333, 0.0001, 0.0587], ["Si", 0.166, 0.1666, 0.0586], ["Si", 0.333, 0.5003, 0.0586], ["Si", 0.4999, 0.8335, 0.0579], ["Si", 0.5008, 0.334, 0.0581], ["Si", 0.6675, 0.6675, 0.0582], ["Si", 0.8332, 0.9998, 0.0581], ["Si", 0.6671, 0.1674, 0.0585], ["Si", 0.8337, 0.501, 0.0577], ["Si", 0.9995, 0.8338, 0.0576], ["Si", 0.0001, 0.3343, 0.0581], ["C", 0.1667, 0.5, 0.0726], ["C", 0.3333, 0.8333, 0.0726], ["C", 0.1667, 1.0, 0.0726], ["C", 0.3333, 0.3333, 0.0726], ["C", 0.5, 0.6667, 0.0726], ["C", 0.5, 0.1667, 0.0726], ["C", 0.6667, 0.5, 0.0726], ["C", 0.8333, 0.8333, 0.0726], ["C", 0.6667, 1.0, 0.0726], ["C", 0.8333, 0.3333, 0.0726], ["C", 0.0, 0.6667, 0.0726], ["C", 0.0, 0.1667, 0.0726], ["Si", 0.1667, 0.5, 0.1164], ["Si", 0.3333, 0.8333, 0.1164], ["Si", 0.1667, 1.0, 0.1164], ["Si", 0.3333, 0.3333, 0.1164], ["Si", 0.5, 0.6667, 0.1164], ["Si", 0.5, 0.1667, 0.1164], ["Si", 0.6667, 0.5, 0.1164], ["Si", 0.8333, 0.8333, 0.1164], ["Si", 0.6667, 1.0, 0.1164], ["Si", 0.8333, 0.3333, 0.1164], ["Si", 0.0, 0.6667, 0.1164], ["Si", 0.0, 0.1667, 0.1164], ["C", 0.1667, 0.6667, 0.131], ["C", 0.3333, 0.0, 0.131], ["C", 0.1667, 0.1667, 0.131], ["C", 0.3333, 0.5, 0.131], ["C", 0.5, 0.8333, 0.131], ["C", 0.5, 0.3333, 0.131], ["C", 0.6667, 0.6667, 0.131], ["C", 0.8333, 0.0, 0.131], ["C", 0.6667, 0.1667, 0.131], ["C", 0.8333, 0.5, 0.131], ["C", 0.0, 0.8333, 0.131], ["C", 0.0, 0.3333, 0.131], ["Si", 0.1667, 0.6667, 0.1747], ["Si", 0.3333, 0.0, 0.1747], ["Si", 0.1667, 0.1667, 0.1747], ["Si", 0.3333, 0.5, 0.1747], ["Si", 0.5, 0.8333, 0.1747], ["Si", 0.5, 0.3333, 0.1747], ["Si", 0.6667, 0.6667, 0.1747], ["Si", 0.8333, 0.0, 0.1747], ["Si", 0.6667, 0.1667, 0.1747], ["Si", 0.8333, 0.5, 0.1747], ["Si", 0.0, 0.8333, 0.1747], ["Si", 0.0, 0.3333, 0.1747], ["C", 1.0, 0.5, 0.1891], ["C", 0.1667, 0.8333, 0.1891], ["C", 0.0, 0.0, 0.1891], ["C", 0.1667, 0.3333, 0.1891], ["C", 0.3333, 0.6667, 0.1891], ["C", 0.3333, 0.1667, 0.1891], ["C", 0.5, 0.5, 0.1891], ["C", 0.6667, 0.8333, 0.1891], ["C", 0.5, 1.0, 0.1891], ["C", 0.6667, 0.3333, 0.1891], ["C", 0.8333, 0.6667, 0.1891], ["C", 0.8333, 0.1667, 0.1891], ["Si", 1.0, 0.5, 0.2329], ["Si", 0.1667, 0.8333, 0.2329], ["Si", 0.0, 0.0, 0.2329], ["Si", 0.1667, 0.3333, 0.2329], ["Si", 0.3333, 0.6667, 0.2329], ["Si", 0.3333, 0.1667, 0.2329], ["Si", 0.5, 0.5, 0.2329], ["Si", 0.6667, 0.8333, 0.2329], ["Si", 0.5, 1.0, 0.2329], ["Si", 0.6667, 0.3333, 0.2329], ["Si", 0.8333, 0.6667, 0.2329], ["Si", 0.8333, 0.1667, 0.2329], ["C", 0.1667, 0.6667, 0.2474], ["C", 0.3333, 0.0, 0.2474], ["C", 0.1667, 0.1667, 0.2474], ["C", 0.3333, 0.5, 0.2474], ["C", 0.5, 0.8333, 0.2474], ["C", 0.5, 0.3333, 0.2474], ["C", 0.6667, 0.6667, 0.2474], ["C", 0.8333, 0.0, 0.2474], ["C", 0.6667, 0.1667, 0.2474], ["C", 0.8333, 0.5, 0.2474], ["C", 0.0, 0.8333, 0.2474], ["C", 0.0, 0.3333, 0.2474], ["H", 0.1667, 0.6667, 0.2722], ["H", 0.3333, 0.0, 0.2722], ["H", 0.1667, 0.1667, 0.2722], ["H", 0.3333, 0.5, 0.2722], ["H", 0.5, 0.8333, 0.2722], ["H", 0.5, 0.3333, 0.2722], ["H", 0.6667, 0.6667, 0.2722], ["H", 0.8333, 0.0, 0.2722], ["H", 0.6667, 0.1667, 0.2722], ["H", 0.8333, 0.5, 0.2722], ["H", 0.0, 0.8333, 0.2722], ["H", 0.0, 0.3333, 0.2722], ["O", 0.2005, 0.4527, 0.7341], ["O", 0.6794, 0.851, 0.6694], ["N", 0.4491, 0.6398, 0.9046], ["Zr", 0.0726, 0.271, 0.8699], ["Zr", 0.6495, 0.4746, 0.7019], ["Nb", 0.8734, 0.0168, 0.6969], ["O", 0.7295, 0.6832, 0.785], ["O", 0.8175, 0.5648, 0.7327], ["O", 0.7431, 0.3533, 0.8978], ["O", 0.3114, 0.9483, 0.7292], ["O", 0.4075, 0.2599, 0.8112], ["O", 0.716, 0.3597, 0.7913], ["O", 0.9971, 0.3529, 0.9088], ["O", 0.2975, 0.1213, 0.909], ["N", 0.4298, 0.7478, 0.7333], ["O", 0.0108, 0.087, 0.9017], ["Zr", 0.5524, 0.6794, 0.7654], ["Nb", 0.8376, 0.3227, 0.9376], ["O", 0.5917, 0.7578, 0.8416], ["O", 0.3189, 0.6505, 0.9627], ["O", 0.3187, 0.7289, 0.8524], ["Nb", 0.3957, 0.8868, 0.7584], ["N", 0.8311, 0.6742, 0.9577], ["Nb", 0.2752, 0.3379, 0.8098], ["O", 0.0486, 0.8123, 0.8912], ["Nb", 0.9972, 0.1929, 0.7693], ["Zr", 0.3415, 0.4351, 0.7053], ["O", 0.6275, 0.2954, 0.729], ["Nb", 0.003, 0.7109, 0.7032], ["O", 0.6055, 0.4926, 0.9119], ["Zr", 0.1059, 0.5349, 0.7667], ["O", 0.3268, 0.1329, 0.6691], ["O", 0.2022, 0.2361, 0.7735], ["N", 0.9961, 0.4994, 0.9581], ["Nb", 0.6886, 0.9573, 0.8209], ["O", 0.9615, 0.9944, 0.778], ["Zr", 0.1995, 0.506, 0.9301], ["O", 0.0935, 0.37, 0.795], ["O", 0.4048, 0.2959, 0.7152], ["Zr", 0.8993, 0.8403, 0.8642], ["O", 0.2684, 0.7255, 0.7817], ["O", 0.8063, 0.115, 0.7905], ["Nb", 0.604, 0.6531, 0.9309], ["O", 0.5531, 0.5706, 0.728], ["O", 0.5045, 0.4977, 0.6701], ["Nb", 0.717, 0.1917, 0.8698], ["Nb", 0.4218, 0.6193, 0.8606], ["O", 0.988, 0.9769, 0.6702], ["O", 0.1512, 0.6468, 0.905], ["Nb", 0.1907, 0.1914, 0.9289], ["O", 0.3839, 0.9242, 0.9027], ["O", 0.6918, 0.3353, 0.9622], ["O", 0.492, 0.9889, 0.6716], ["O", 0.7853, 0.6147, 0.8588], ["Nb", 0.2369, 0.8114, 0.8765], ["O", 0.9832, 0.4889, 0.6707], ["N", 0.2391, 0.3514, 0.905], ["O", 0.0095, 0.1514, 0.7251], ["O", 0.764, 0.8117, 0.906], ["O", 0.5057, 0.0679, 0.7843], ["O", 0.1744, 0.3344, 0.9626], ["O", 0.9949, 0.8479, 0.8257], ["N", 0.8498, 0.159, 0.6754], ["Zr", 0.0002, 0.6948, 0.9343], ["Nb", 0.0469, 0.8762, 0.7826], ["O", 0.0038, 0.0281, 0.9606], ["O", 0.3818, 0.6904, 0.6725], ["O", 0.0711, 0.5948, 0.7235], ["O", 0.7175, 0.893, 0.7239], ["Nb", 0.5355, 0.8566, 0.6994], ["O", 0.4088, 0.5307, 0.7939], ["O", 0.6724, 0.8347, 0.9611], ["O", 0.2353, 0.4549, 0.8467], ["Nb", 0.6304, 0.4456, 0.8723], ["Nb", 0.793, 0.55, 0.7761], ["O", 0.1446, 0.8137, 0.672], ["O", 0.5699, 0.8609, 0.7854], ["O", 0.2869, 0.9769, 0.8483], ["N", 0.4978, 0.0243, 0.9617], ["O", 0.5016, 0.5271, 0.964], ["Zr", 0.7047, 0.2109, 0.7595], ["O", 0.7348, 0.0932, 0.9039], ["O", 0.6341, 0.3143, 0.6711], ["N", 0.8321, 0.1677, 0.961], ["Zr", 0.0186, 0.3691, 0.7015], ["O", 0.8909, 0.2756, 0.8509], ["N", 0.1739, 0.3535, 0.6742], ["Zr", 0.8296, 0.0037, 0.9319], ["O", 0.5773, 0.0323, 0.7281], ["O", 0.3207, 0.1636, 0.964], ["Nb", 0.3443, 0.0033, 0.9405], ["O", 0.4817, 0.4666, 0.8555], ["O", 0.0193, 0.8382, 0.735], ["Nb", 0.4278, 0.1033, 0.8215], ["O", 0.1441, 0.1889, 0.8377], ["N", 0.9185, 0.3147, 0.7476], ["O", 0.2415, 0.9746, 0.7893], ["N", 0.1716, 0.8453, 0.96], ["O", 0.8459, 0.988, 0.8471], ["N", 0.8312, 0.6465, 0.6758], ["Zr", 0.4497, 0.1337, 0.7032], ["N", 0.9869, 0.649, 0.7846], ["O", 0.5713, 0.2542, 0.8537], ["N", 0.5881, 0.0381, 0.8404]]}, "definitions": "The barrier for holes is the channel's valence edge less the insulator's, and that for electrons is the insulator's conduction edge less the channel's. By our own rule, the glass's valence edge passes over one filled level for every 20 anions, which in oxides usually puts it 0.2 to 0.7 eV under the highest, and with nitrogen can put it further. Its conduction edge passes over up to as many empty levels that are spread over fewer than ten atoms.", "run_times": ["r²SCAN and HSE06 on the channel's crystal (8 atoms): 8 s on 16 vCPUs (Intel Xeon).", "melt, quench and vibrations of the glass with PET-MAD, 6 runs (102 atoms): 4,141 to 4,294 s each on 4 vCPUs (AMD EPYC).", "r²SCAN relaxation of the glass in the DFT code, 6 runs (102 atoms): 240 to 1,020 s each on 16 vCPUs (Intel Xeon).", "levels of the glass in the DFT code, once with HSE06 and twice with dielectric-dependent PBE0, 6 runs (102 atoms): 253 to 1,214 s each on 16 vCPUs (AMD EPYC, Intel Xeon).", "melt and quench of the insulator on the channel with PET-MAD, 10 runs (272 atoms): 1,066 to 2,393 s each on 16 vCPUs (AMD EPYC, Intel Xeon).", "r²SCAN relaxation of the stack in the DFT code, 10 runs (368 atoms): 177 to 637 s each on 16 vCPUs (AMD EPYC, Intel Xeon)."]}